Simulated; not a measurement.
{"formula": "CsGd(CO3)2", "space_group": "P-1", "property": "Bader charges", "method": {"name": "r²SCAN, with Bader's analysis of the density", "program": "our DFT code", "known_error": "In our tests on over 100 crystals, our DFT code's and VASP's mean charges of an element differed by 0.01 e in the median, and by about 0.3 e at most, in perchlorates, where our DFT code's match a calculation with all the electrons."}, "notes": ["A Bader charge is not an oxidation state: in a salt it's usually smaller, and in an alloy it also counts how the atoms share the space.", "Our own script averages the atoms' charges, and gives any maximum of the density on a bond between two like atoms of a non-metal or metalloid to those atoms.", "The remaining notes are on the crystal's structure and ground state.", "The gap in r²SCAN is typically 20 to 30% too narrow, by our tests.", "r²SCAN can choose the wrong magnetic order, or give one to a crystal that really has none."], "caution": "The crystal's structure or ground state is in some doubt; see the notes after the results.", "values": {"mean_charges_e": {"Cs": 0.9, "Gd": 2.29, "C": 2.35, "O": -1.31}, "mean_basin_volumes_Å3": {"Cs": 32.9, "Gd": 14.3, "C": 3.0, "O": 15.0}}, "structure": {"cell": {"a": 8.457, "b": 8.775, "c": 8.808, "alpha": 98.64, "beta": 96.65, "gamma": 115.4}, "sites": [["Cs", "2i", 0.2402, 0.1888, 0.0271], ["Cs", "2i", 0.2433, 0.0301, 0.5408], ["Gd", "2i", 0.2415, 0.714, 0.0425], ["Gd", "2i", 0.2607, 0.5213, 0.5482], ["C", "2i", 0.0038, 0.7231, 0.7129], ["C", "2i", 0.0269, 0.2956, 0.7886], ["C", "2i", 0.4141, 0.5997, 0.2664], ["C", "2i", 0.4554, 0.8578, 0.7596], ["O", "2i", 0.0473, 0.6269, 0.6171], ["O", "2i", 0.065, 0.4279, 0.9009], ["O", "2i", 0.0937, 0.7989, 0.8525], ["O", "2i", 0.1056, 0.8467, 0.2059], ["O", "2i", 0.1177, 0.3056, 0.6823], ["O", "2i", 0.1352, 0.261, 0.3396], ["O", "2i", 0.2746, 0.6181, 0.2934], ["O", "2i", 0.3902, 0.7251, 0.824], ["O", "2i", 0.4448, 0.8239, 0.6109], ["O", "2i", 0.4628, 0.6252, 0.137], ["O", "2i", 0.4737, 0.9878, 0.1599], ["O", "2i", 0.495, 0.5575, 0.3726]], "relaxed_in": "r²SCAN", "starting_structure": "a calculated one from the Materials Project"}, "ground_state": {"method": "r²SCAN", "program": "our DFT code", "energy_above_hull_meV_per_atom": 0, "magnetic_order": "ferrimagnetic", "kind_of_order_is_decided_in_this_method": false}, "notes_on_the_results": {"notes": ["The remaining notes are on the crystal's structure and ground state.", "The magnetic order is undecided, since the lowest states are too close to rank with confidence. Its opposed Gd moments are equal, as in an antiferromagnet, and it counts as ferrimagnetic only because no symmetry relates their sites."]}, "run_times": {"this_property": ["Our DFT code, r²SCAN single point with Bader charges (40 atoms, 96 k-points, spin-polarised): 2.9 min on 16 vCPUs (AMD EPYC)."]}}